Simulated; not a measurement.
{"material": "amorphous SiO₂/largely crystalline HfO₂ with an oxide layer of 50% Pm and 50% Zr, at 3.6×10¹⁴ cations/cm²", "family": "thinner and thicker dipole layers between amorphous silica and largely crystalline hafnia", "design": {"dopant": "Pm", "codopant": "Zr", "share": 50, "cations": 4}, "added_cations_1e14_per_cm2": {"Pm": 1.81, "Zr": 1.81}, "method": "Learned potentials made this structure. NEP89 quenched the two films, and PET-MAD relaxed them, and then, with every mass set to 25 u, melted the middle of the stack at 5000 K, held it at 3200 K for 4.5 ps, cooled it to 1400 K in 9 ps and then to 100 K, and relaxed it. r²SCAN in our DFT code at 500 eV (PAW, Γ point, dipole correction) then relaxed it for up to 12 steps, towards 0.12 eV/Å. Atoms tagged 0 stayed where the potentials put them, and those tagged 2 moved as one body. The undoped stacks' and crystalline oxides' values were calculated beforehand in our DFT code, with the same PAW files. A threshold shift is the vacuum step of a blank, which is the same stack with a layer of HfO₂, less this stack's. The learned potential is poor for open 4f shells, so it melted La in place of Pm, and only the DFT relaxation tells the two apart. There Pm is trivalent, with its 4f electrons held in the core, so their levels are left out of the gap. The blank's layer has as many cations as this one. What HSE06 adds to the blank is taken from a blank with eight. No cell was tested for whether bonds still join the silica to the hafnia.", "check_against_measurements": "At this dose the method failed its check. With La, Al and Y, mean shifts from the blank were 0.165 V off, where predicting no shift gives 0.166, though the three came out in the measured order. From the stack with no layer, which wasn't the check's zero, they were 0.05 V off. The measured values were interpolated or scaled from other doses, and the other elements and quantities are unchecked at this one. No measured shift was compared for Pm. No measured shift was compared for Zr.", "limits": "There is no silicon channel, gate metal or fixed charge, and the layer was put at the interface by hand. The potentials have no explicit long-range electrostatics. PET-MAD's energies favour large dipoles more than r²SCAN's do, so it probably exaggerates differences between layers. The slab's free faces can set its gap. The melt's height is fixed by an assumed volume for each oxide, which the added thickness mostly repeats.", "note": "This is one small glass. Its step scatters from glass to glass by 0.6 to 1.2 V, depending on the layer, so only the mean of many is a prediction. A state's shares are as our DFT code divides it among the atoms, and another division would give other shares.", "caution": "Some of these results are doubtful; see the notes after them.", "zero_of_the_shifts": "The blank only adds HfO₂ to HfO₂, which should shift nothing, yet its vacuum step lies 0.21 ± 0.05 V from that of the stack with no layer, for an unknown cause. So the zero of these shifts is unsure by about that much, and those from the blank were mostly more negative than the measured ones.", "threshold_shift_of_all_cells_V": {"mean": -0.258, "standard_error": 0.069, "cells": 127, "mean_from_the_stack_with_no_layer": -0.045}, "r2SCAN": {"vacuum_step_hafnia_less_silica_eV": -1.529, "slab_gap_eV": 4.387, "highest_filled_state_shares": {"Si": 0.01, "O": 0.94, "Hf": 0.03, "Pm": 0.0, "Zr": 0.01}, "lowest_empty_state_shares": {"Si": 0.0, "O": 0.39, "Hf": 0.6, "Pm": 0.0, "Zr": 0.0}, "threshold_shift_V": 0.269, "largest_force_left_eV_per_angstrom": 0.118, "dopants": {"Pm": {"effective_coordination_number": 5.71, "oxygen_bond_angstrom": 2.393, "share_of_its_oxygens_on_Si": 0.42, "share_of_its_oxygens_on_Hf": 0.75}, "Zr": {"effective_coordination_number": 4.97, "oxygen_bond_angstrom": 2.099, "share_of_its_oxygens_on_Si": 0.17, "share_of_its_oxygens_on_Hf": 0.83}}, "Si_O_Si_bridges": 44, "oxygens_on_one_Si": 8, "O_O_bonds": 0}, "structure_from_the_learned_potentials": {"cell_angstrom": [10.5, 10.5, 28.0], "elements": "Si O Si O O O O O O Si O O O O Si Si O Si O Si O O O O Si O Si Si O O Si O O Si Si Si O O O Si O Si O O O Si Si Si Si O O O O O O O O O O O Si Si O O Si O O Si O O O O O O O Hf Hf O O Hf O O O Hf O O Hf O Hf O O Hf O Hf O O Hf Hf O O Hf O O Hf O O O O Hf Hf Hf O O O O O Hf O Hf O O O O O O O O Hf Hf O O O Hf Hf Hf O O O O O O Hf Hf O Pm Zr O O O O Zr O O Pm O", "tags": "00010100001101010001111001111001111101100101001000011001000111011110001111212111112121212121211111221211212122221112212222211211122122121222122211111111111", "positions_angstrom": [[9.522, 5.212, 6.444], [1.116, 10.161, 7.655], [8.882, 2.516, 6.438], [1.708, 7.76, 12.451], [2.77, 6.05, 5.612], [8.382, 2.632, 12.101], [8.828, 3.955, 5.661], [6.67, 3.954, 9.01], [2.35, 8.626, 5.73], [1.227, 9.735, 6.065], [0.29, 8.937, 10.454], [9.224, 4.986, 12.871], [7.623, 1.512, 6.17], [4.371, 8.223, 10.126], [9.323, 7.994, 6.384], [3.334, 4.516, 9.163], [2.025, 3.406, 5.35], [4.542, 7.228, 8.895], [2.175, 1.933, 7.4], [3.828, 1.154, 10.714], [8.64, 0.362, 10.836], [0.813, 1.788, 9.633], [2.729, 2.106, 11.447], [5.944, 7.46, 8.076], [6.15, 8.318, 6.696], [4.088, 10.328, 11.646], [8.514, 6.46, 13.068], [9.9, 7.907, 9.487], [3.071, 0.563, 9.378], [8.635, 5.38, 7.812], [1.447, 2.0, 5.943], [6.364, 9.765, 10.381], [5.359, 1.817, 10.738], [7.058, 1.182, 14.694], [9.34, 3.856, 11.707], [1.474, 2.85, 10.714], [1.71, 0.561, 5.222], [4.195, 3.186, 9.234], [5.244, 8.359, 12.638], [3.375, 7.465, 6.18], [9.518, 6.581, 5.602], [8.626, 1.033, 12.319], [7.717, 8.217, 6.276], [4.268, 5.766, 9.543], [3.365, 7.484, 7.806], [2.111, 4.739, 6.326], [0.369, 7.716, 11.624], [8.258, 4.146, 8.787], [6.875, 0.624, 7.337], [3.033, 4.495, 7.621], [9.944, 7.774, 7.89], [7.346, 0.558, 13.199], [0.365, 3.314, 11.767], [5.924, 9.937, 6.789], [8.842, 2.826, 8.035], [8.377, 8.375, 9.776], [4.935, 7.755, 5.725], [0.576, 4.932, 6.824], [10.242, 9.147, 5.696], [10.42, 6.631, 10.4], [7.867, 9.903, 9.787], [5.689, 2.684, 9.376], [5.98, 1.523, 8.329], [6.753, 1.619, 17.287], [5.156, 9.099, 11.228], [8.939, 4.341, 10.226], [7.052, 6.522, 12.411], [1.67, 0.915, 8.552], [10.326, 1.927, 6.066], [8.086, 10.448, 8.182], [2.021, 4.236, 10.049], [9.586, 7.613, 12.659], [4.4, 8.049, 14.96], [1.116, 8.584, 18.315], [1.406, 4.657, 22.773], [3.763, 2.081, 15.247], [8.411, 6.102, 21.243], [8.461, 1.953, 15.153], [4.171, 0.1, 15.182], [10.1, 7.19, 18.51], [10.33, 5.918, 16.953], [3.299, 3.874, 16.223], [6.654, 2.267, 20.767], [8.0, 0.002, 17.472], [1.4, 2.214, 22.711], [6.936, 10.245, 15.605], [3.155, 3.51, 22.35], [1.399, 6.193, 19.127], [6.656, 3.516, 22.354], [1.464, 0.952, 19.106], [4.909, 9.908, 22.77], [3.31, 2.391, 18.712], [10.153, 7.509, 20.752], [2.964, 7.473, 18.631], [10.133, 0.791, 17.105], [6.324, 9.442, 18.113], [1.647, 10.274, 17.37], [6.002, 6.971, 14.124], [6.659, 10.236, 20.957], [8.412, 9.914, 22.768], [5.115, 9.293, 16.339], [3.159, 4.98, 20.958], [6.042, 7.239, 16.649], [6.797, 7.527, 18.527], [10.156, 10.236, 20.946], [0.316, 3.357, 15.984], [3.154, 2.259, 20.762], [1.194, 10.142, 15.425], [4.909, 0.851, 21.248], [10.159, 8.763, 22.336], [1.407, 0.848, 21.235], [10.148, 2.263, 20.756], [5.266, 5.327, 14.823], [2.967, 6.245, 17.06], [8.345, 6.314, 19.125], [8.407, 2.221, 22.719], [4.909, 6.099, 21.246], [8.522, 0.963, 19.166], [3.16, 8.762, 22.34], [6.669, 7.515, 20.761], [3.163, 7.508, 20.757], [3.161, 10.232, 20.949], [4.903, 4.66, 22.778], [2.102, 1.874, 14.244], [4.65, 3.852, 18.477], [1.409, 7.466, 22.705], [2.933, 1.38, 17.01], [1.482, 4.712, 17.018], [10.18, 2.236, 18.63], [8.419, 7.471, 22.718], [6.658, 4.987, 20.964], [8.705, 8.569, 17.885], [8.407, 0.855, 21.241], [1.408, 6.094, 21.239], [4.842, 5.297, 16.784], [4.902, 2.217, 22.724], [1.404, 3.495, 18.556], [4.914, 7.467, 22.716], [8.408, 4.665, 22.775], [10.158, 4.981, 20.954], [4.909, 6.644, 18.973], [6.664, 8.764, 22.346], [10.154, 3.511, 22.346], [1.41, 9.908, 22.76], [8.542, 4.384, 15.956], [0.234, 1.429, 14.929], [10.004, 0.805, 13.159], [6.654, 4.554, 17.246], [5.757, 2.155, 14.715], [8.039, 6.557, 14.655], [6.583, 2.922, 18.636], [4.9, 1.32, 19.196], [3.476, 9.16, 17.581], [2.901, 9.291, 13.641], [8.712, 3.455, 18.256]]}, "structure_after_r2SCAN": {"cell_angstrom": [10.5, 10.5, 28.0], "elements": "Si O Si O O O O O O Si O O O O Si Si O Si O Si O O O O Si O Si Si O O Si O O Si Si Si O O O Si O Si O O O Si Si Si Si O O O O O O O O O O O Si Si O O Si O O Si O O O O O O O Hf Hf O O Hf O O O Hf O O Hf O Hf O O Hf O Hf O O Hf Hf O O Hf O O Hf O O O O Hf Hf Hf O O O O O Hf O Hf O O O O O O O O Hf Hf O O O Hf Hf Hf O O O O O O Hf Hf O Pm Zr O O O O Zr O O Pm O", "tags": "00010100001101010001111001111001111101100101001000011001000111011110001111212111112121212121211111221211212122221112212222211211122122121222122211111111111", "positions_angstrom": [[9.522, 5.212, 6.444], [1.116, 10.161, 7.655], [8.882, 2.516, 6.438], [1.806, 7.71, 12.366], [2.77, 6.05, 5.612], [8.385, 2.606, 11.999], [8.828, 3.955, 5.661], [6.67, 3.954, 9.01], [2.35, 8.626, 5.73], [1.227, 9.735, 6.065], [0.302, 8.918, 10.448], [9.215, 4.925, 12.879], [7.623, 1.512, 6.17], [4.361, 8.246, 10.102], [9.323, 7.994, 6.384], [3.339, 4.522, 9.159], [2.025, 3.406, 5.35], [4.542, 7.228, 8.895], [2.175, 1.933, 7.4], [3.834, 1.158, 10.693], [8.685, 0.358, 10.72], [0.814, 1.796, 9.624], [2.748, 2.126, 11.407], [5.944, 7.46, 8.076], [6.15, 8.318, 6.696], [4.087, 10.328, 11.631], [8.578, 6.44, 13.055], [9.905, 7.891, 9.489], [3.074, 0.556, 9.367], [8.635, 5.38, 7.812], [1.447, 2.0, 5.943], [6.366, 9.78, 10.338], [5.362, 1.823, 10.734], [7.087, 1.178, 14.521], [9.35, 3.841, 11.675], [1.482, 2.86, 10.696], [1.71, 0.561, 5.222], [4.196, 3.19, 9.225], [5.268, 8.368, 12.59], [3.375, 7.465, 6.18], [9.518, 6.581, 5.602], [8.647, 1.01, 12.194], [7.717, 8.217, 6.276], [4.277, 5.769, 9.546], [3.365, 7.484, 7.806], [2.111, 4.739, 6.326], [0.437, 7.682, 11.592], [8.258, 4.146, 8.787], [6.875, 0.624, 7.337], [3.033, 4.495, 7.621], [9.944, 7.774, 7.89], [7.358, 0.517, 13.038], [0.377, 3.311, 11.762], [5.924, 9.937, 6.789], [8.842, 2.826, 8.035], [8.376, 8.344, 9.774], [4.935, 7.755, 5.725], [0.576, 4.932, 6.824], [10.242, 9.147, 5.696], [10.454, 6.611, 10.372], [7.871, 9.872, 9.749], [5.689, 2.687, 9.371], [5.98, 1.523, 8.329], [6.785, 1.572, 17.056], [5.169, 9.114, 11.189], [8.959, 4.367, 10.211], [7.144, 6.588, 12.361], [1.67, 0.915, 8.552], [10.326, 1.927, 6.066], [8.086, 10.448, 8.182], [2.019, 4.252, 10.04], [9.701, 7.548, 12.681], [4.363, 8.019, 14.86], [1.14, 8.52, 18.031], [1.434, 4.626, 22.52], [3.798, 2.053, 15.016], [8.439, 6.071, 20.99], [8.479, 1.965, 14.961], [4.228, 0.086, 14.982], [10.123, 7.135, 18.25], [10.338, 5.843, 16.714], [3.342, 3.818, 16.039], [6.682, 2.235, 20.514], [8.05, -0.055, 17.235], [1.427, 2.182, 22.457], [6.978, 10.22, 15.404], [3.182, 3.478, 22.096], [1.419, 6.152, 18.883], [6.684, 3.485, 22.101], [1.489, 0.911, 18.86], [4.937, 9.876, 22.517], [3.354, 2.368, 18.463], [10.18, 7.478, 20.499], [2.978, 7.43, 18.379], [10.193, 0.744, 16.845], [6.378, 9.411, 17.912], [1.691, 10.226, 17.137], [6.034, 6.964, 14.064], [6.687, 10.205, 20.703], [8.439, 9.883, 22.514], [5.135, 9.302, 16.168], [3.187, 4.949, 20.705], [6.1, 7.237, 16.397], [6.842, 7.499, 18.286], [10.183, 10.204, 20.693], [0.348, 3.32, 15.733], [3.181, 2.228, 20.509], [1.301, 10.08, 15.184], [4.937, 0.819, 20.994], [10.186, 8.732, 22.083], [1.434, 0.816, 20.982], [10.175, 2.232, 20.503], [5.249, 5.31, 14.623], [2.986, 6.208, 16.815], [8.376, 6.273, 18.882], [8.435, 2.19, 22.466], [4.937, 6.067, 20.993], [8.568, 0.927, 18.912], [3.188, 8.73, 22.087], [6.697, 7.483, 20.508], [3.19, 7.476, 20.504], [3.188, 10.201, 20.696], [4.931, 4.628, 22.525], [2.136, 1.852, 14.034], [4.708, 3.819, 18.258], [1.436, 7.435, 22.452], [2.967, 1.342, 16.773], [1.51, 4.672, 16.763], [10.228, 2.191, 18.38], [8.446, 7.439, 22.465], [6.686, 4.955, 20.711], [8.74, 8.517, 17.627], [8.434, 0.823, 20.988], [1.436, 6.062, 20.986], [4.874, 5.248, 16.591], [4.929, 2.185, 22.47], [1.433, 3.457, 18.298], [4.942, 7.436, 22.463], [8.436, 4.633, 22.521], [10.185, 4.949, 20.7], [4.944, 6.6, 18.696], [6.692, 8.733, 22.093], [10.182, 3.479, 22.092], [1.437, 9.876, 22.507], [8.629, 4.337, 15.758], [0.295, 1.39, 14.725], [10.03, 0.751, 13.0], [6.711, 4.518, 16.986], [5.786, 2.144, 14.511], [8.086, 6.464, 14.63], [6.638, 2.889, 18.38], [4.918, 1.279, 18.944], [3.511, 9.146, 17.409], [2.987, 9.222, 13.524], [8.772, 3.414, 17.987]]}, "notes_on_the_results": {"known_limit": "Where our DFT code holds a lanthanide's 4f shell in the core, it uses pslibrary's PAW files with an added f projector. That projector was set by agreement with VASP, so a repeat in VASP isn't wholly independent. "}, "run_times": ["melt and quench of 2 cells with the learned potential PET-MAD, 64 runs (155 atoms): 2,363 to 4,359 s each on 4 vCPUs (AMD EPYC, Intel Xeon).", "r²SCAN relaxation in our DFT code, 127 runs (155 atoms): 109 to 729 s each on 16 vCPUs (AMD EPYC, Intel Xeon).", "HSE06 single point in our DFT code, 4 runs (155 atoms): 402 to 594 s each on 16 vCPUs (AMD EPYC)."]}